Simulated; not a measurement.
{"formula": "Ca2NiSi", "space_group": "R3m", "property": "orbital make-up of the electronic states", "method": {"name": "r²SCAN+rVV10, with Löwdin's projections of the states", "program": "our DFT code", "known_error": "In our tests on 61 crystals, our DFT code and VASP agreed within 0.05 eV on a centre and 1 point on a share nine times in ten, but another choice of orbitals often changes a share by 10 to 60% of itself, and typically moves a centre by 0.1 eV, or by 0.3 for an early metal's d and 0.7 for a metal's p."}, "notes": ["Our DFT code projects the states on free atoms' orbitals, made orthogonal by Löwdin's method, and our own script averages over energy, so counts and shares are approximate.", "A shell's centre is the mean energy of the middle 80% of its filled states, over all its element's atoms, and its marks are the means around their 10% and 90% points. Its count includes its share of the bonds, so a formally empty shell has one too.", "Energies are from the Fermi level, and states are counted down to −12 eV, or −17 for Si 3p. A shell may have gaps between its marks, so its centre is a mean and needn't be a level. Weight in a distant band can pull a mark far out, and the centre too.", "Densities of states are of both spins, and are converged to about 5%, except beside narrow peaks and in dips. Those at the Fermi level are averaged over about 0.1 eV, so beside a steep edge they take in its tail.", "The rest of the states lies in shells that aren't named, such as most elements' outer s, or in no orbital, as between the atoms. Most metals' empty p shells aren't projected on, so their neighbours' counts and shares take in part of that weight.", "The empty d shell of Ca is projected on for the shares, and not for the counts.", "The d shell of Ca is wide enough to take in part of the neighbours' states, so its weight at the Fermi level can be too high."], "values": {"filled_shells": {"Ni 3d": {"electrons_per_atom": 9.0, "centre_eV": -1.97, "lower_mark_eV": -3.1, "upper_mark_eV": -0.9}, "Si 3p": {"electrons_per_atom": 3.8, "centre_eV": -2.56, "lower_mark_eV": -4.3, "upper_mark_eV": -0.4}}, "states_at_the_fermi_level_per_eV_per_atom": 0.64, "mean_states_per_eV_per_atom_in_ranges_from_the_fermi_level": {"−1.5 to 0 eV": 0.71, "−0.3 to 0 eV": 0.68, "0 to 0.3 eV": 0.74, "0 to 1.5 eV": 0.66}, "shares_at_the_fermi_level_percent": {"Ca 3d": 30, "Si 3p": 27, "Ni 3d": 21, "the rest": 22}, "states_at_the_fermi_level_per_eV_per_atom_of_its_element": {"Ca 3d": 0.38, "Ni 3d": 0.53, "Si 3p": 0.68}}, "structure": {"cell": {"a": 3.99, "c": 22.659}, "sites": [["Ca", "3a", 0, 0, 0], ["Ca", "3a", 0, 0, 0.1709], ["Ni", "3a", 0, 0, 0.4185], ["Si", "3a", 0, 0, 0.7522]], "relaxed_in": "r²SCAN+rVV10", "starting_structure": "a calculated one from the Alexandria database"}, "ground_state": {"method": "r²SCAN+rVV10", "program": "our DFT code", "energy_above_hull_meV_per_atom": 29, "magnetic_order": "none"}, "notes_on_the_results": {"notes": ["Within 1.5 eV of the Fermi level the density of states, per eV and atom and averaged over about 0.1 eV, is highest (1.00) at +1.45 eV. Within 1.5 eV of the Fermi level it is lowest (0.43) at −1.40 eV."]}, "run_times": {"this_property": ["Our DFT code, r²SCAN+rVV10 single point with density of states, 2 runs (4 atoms, 10×10×10 k-mesh, 19×19×19 k-mesh for the density of states): 24 to 37 s each on 16 vCPUs (AMD EPYC).", "Of these, the runs added for the analysis of the shells (methods run: r²SCAN+rVV10) used 9.9 vCPU-minutes.", "Of these, the runs added for the analysis of the Fermi level (methods run: r²SCAN+rVV10) used 6.4 vCPU-minutes.", "A calculation may also rest on runs that weren't added for it."]}}